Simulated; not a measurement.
{"formula": "AgGaGeSe4", "space_group": "I-4", "property": "refractive index and optical absorption", "method": {"name": "r²SCAN+rVV10 by independent particles, moved to HSE06's gap, without excitons, local fields, phonons or spin–orbit coupling", "program": "dft", "known_error": "In our tests on 54 crystals with direct gaps over 1.2 eV, it missed the refractive index measured below the gap by 3% on average, while Abbe numbers were about a quarter too high, and absorption near the edge was often only half the measured."}, "notes": ["The onsets share the error of HSE06's gap. In our tests on 80 compounds of Cu or Ag, HSE06 missed the measured gap by 0.35 eV on average, and was usually too narrow.", "The remaining notes are on the crystal's structure and ground state.", "r²SCAN+rVV10 puts Cu's and Ag's filled d levels too high, so such a compound's gap is typically 0.6 to 1.1 eV too narrow, and can close."], "caution": "Some of these results are doubtful; see the notes after them.", "values": {"refractive_index_at_long_wavelengths": 2.74, "electronic_permittivity": 7.53, "refractive_index_at_589_nm": 3.1, "refractive_index_at_589_nm_by_polarisation": {"across c": 3.12, "along c": 3.07}, "birefringence_at_long_wavelengths": 0.024, "birefringence_at_589_nm": 0.049, "abbe_number": null, "onset_of_direct_absorption_at_1_per_μm_eV": 2.25, "onset_above_band_gap_eV": 0.04, "onset_of_direct_absorption_at_10_per_μm_eV": 2.81, "direct_absorption_at_589_nm_per_μm": 0, "efficiency_of_an_ideal_solar_cell_0.5_μm_thick_by_direct_absorption_percent": 16.9}, "structure": {"cell": {"a": 5.765, "c": 10.458}, "sites": [["Ag", "2a", 0, 0, 0], ["Ga", "2c", 0, 0.5, 0.25], ["Ge", "2b", 0, 0, 0.5], ["Se", "8g", 0.2207, 0.2409, 0.6383]], "relaxed_in": "r²SCAN+rVV10", "starting_structure": "a calculated one, made by putting other elements into a structure from the Materials Project or the Crystallography Open Database and relaxing it with the learned potential PET-OMat"}, "ground_state": {"method": "r²SCAN+rVV10", "program": "dft", "energy_above_hull_meV_per_atom": 0, "magnetic_order": "none"}, "notes_on_the_results": {"notes": ["Every transition is moved up by 0.55 eV, which makes the least direct gap 2.22 eV, as in HSE06. That is also its band gap.", "The transition across r²SCAN+rVV10's least direct gap, at Γ, is allowed: its Kane energy 2|p|²/m is 6.43 eV, as a mean over polarisations (9.6 across c and 0.00 along c). That is summed over the 2 transitions within about 0.03 eV of the lowest. Another strong transition lies only 0.15 eV higher, and isn't counted.", "Some polarisation reaches 1 per μm at 2.23 eV, and at 2.37 eV all of them do, a spread of 0.14 eV. By axis, it is first reached at 2.23 eV across c and 2.37 eV along c.", "Up to 9 eV, the mean ε₂, smoothed, has peaks of 8.1 at 3.1 eV and 10 at 5.8 eV.", "The mean index rises by 0.3934 from 656 to 486 nm, for an Abbe number of 5.4, which doesn't count, since the crystal absorbs at or near those wavelengths.", "Sunlight (AM1.5G) offers 10.4 mA/cm² above the band gap of 2.22 eV, of which a film 500 nm thick on a mirror, with no reflection at its front, absorbs 9.6. With only the radiative loss of a perfect absorber with that gap, a film's efficiency would be 16.9%.", "Spin–orbit coupling, which is left out, narrows the band gap by 0.10 eV, and may move the onsets by as much."]}, "run_times": {"this_property": ["HSE06 single point with band energies (7 atoms, 4×4×4 k-mesh, bands at 1 k-point): 32 s on 16 vCPUs (AMD EPYC).", "r²SCAN+rVV10 single point with independent-particle optics, 2 runs (7 atoms, 5×5×5 k-mesh): 32 s (1 k-point for the optics, 13 empty bands) and 2.9 min (33 empty bands) on 4 vCPUs (AMD EPYC).", "Together these used 22 vCPU-minutes."]}}